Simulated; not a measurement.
{"formula": "Mg3Te2Se", "space_group": "Cc", "property": "Seebeck coefficient against doping and temperature", "of": {"carriers": "electrons"}, "method": {"name": "Boltzmann equation at a constant relaxation time, on r²SCAN's bands with spin–orbit coupling and without rVV10", "program": "The DFT code and BoltzTraP2 26.3.1"}, "notes": ["BoltzTraP2 interpolated the bands from 189 k-points that symmetry leaves distinct, and misses further points near the edges by about 1 meV.", "Each mass is that of one parabolic band with as many electrons and the same conductivity or Seebeck coefficient.", "The values without an axis are for grains of all orientations side by side. In so low a symmetry the axes are the conductivity's principal ones, which are found anew at each doping and temperature.", "While one sign of carrier conducts, the coefficient depends on how the relaxation time changes with energy, and not on its length. The second set of values has scattering in proportion to the density of states, which in doped crystals missed measurements by more, nearly always falling short, and sometimes had the wrong sign.", "Doping only moves the Fermi level in the static crystal's bands, which is crude at 10²¹ per cm³. Phonon drag and polarons are left out, and whether the crystal can be so doped or so heated isn't calculated.", "The remaining notes are on the crystal's structure and ground state.", "The gap in r²SCAN+rVV10 is typically 20 to 30% too narrow, by our tests.", "With spin–orbit coupling a gap in r²SCAN+rVV10 is usually too narrow, so it needn't be nearer the real one than the gap without."], "caution": "Some of these results are doubtful; see the notes after them.", "structure": {"cell": {"a": 7.672, "b": 13.301, "c": 7.658, "beta": 109.33}, "sites": [["Mg", "4a", 0, 0.0735, 0], ["Mg", "4a", 0.0055, 0.239, 0.5225], ["Mg", "4a", 0.0302, 0.416, 0.023], ["Te", "4a", 0.3851, 0.0843, 0.1393], ["Te", "4a", 0.3874, 0.254, 0.6392], ["Se", "4a", 0.3868, 0.4202, 0.1406]], "relaxed_in": "r²SCAN+rVV10", "starting_structure": "a calculated one from the Alexandria database"}, "values": {"net_doping_per_cm3": [1e+18, 1e+19, 1e+20, 1e+21], "seebeck_coefficient_microvolt_per_K": {"300 K": [-291, -121, -78, null], "600 K": [-414, -234, -141, null], "900 K": [-522, -334, -193, null]}, "seebeck_coefficient_with_scattering_by_density_of_states_microvolt_per_K": {"300 K": [-241, -80, 34, null], "600 K": [-326, -140, -1, null], "900 K": [-392, -200, -46, null]}, "seebeck_coefficient_by_axis_microvolt_per_K": {"best conducting": {"300 K": [-291, -121, -77, null], "600 K": [-414, -235, -142, null], "900 K": [-525, -337, -196, null]}, "second": {"300 K": [-291, -121, -79, null], "600 K": [-414, -235, -142, null], "900 K": [-521, -333, -190, null]}, "third": {"300 K": [-291, -121, -76, null], "600 K": [-413, -233, -140, null], "900 K": [-522, -334, -192, null]}}, "conductivity_over_relaxation_time_1e18_per_ohm_m_s": {"300 K": [0.13, 1.3, 9.5, null], "600 K": [0.12, 1.1, 9.0, null], "900 K": [0.1, 0.98, 8.4, null]}, "conductivity_over_relaxation_time_by_axis_1e18_per_ohm_m_s": {"best conducting": {"300 K": [0.13, 1.3, 9.7, null], "600 K": [0.12, 1.2, 9.2, null], "900 K": [0.1, 1.0, 8.6, null]}, "second": {"300 K": [0.13, 1.3, 9.4, null], "600 K": [0.12, 1.1, 9.0, null], "900 K": [0.1, 0.97, 8.4, null]}, "third": {"300 K": [0.13, 1.3, 9.3, null], "600 K": [0.12, 1.1, 8.8, null], "900 K": [0.099, 0.96, 8.2, null]}}, "fermi_level_above_the_conduction_band_bottom_eV": {"300 K": [-0.02, 0.07, 0.25, null], "600 K": [-0.1, 0.03, 0.22, null], "900 K": [-0.23, -0.04, 0.18, null]}, "conductivity_mass_in_electron_masses": {"300 K": [0.21, 0.22, 0.3, null], "600 K": [0.24, 0.25, 0.31, null], "900 K": [0.28, 0.29, 0.33, null]}, "seebeck_mass_in_electron_masses": {"300 K": [0.2, 0.21, 0.58, null], "600 K": [0.27, 0.3, 0.6, null], "900 K": [0.42, 0.45, 0.65, null]}, "highest_power_factor_over_relaxation_time_1e10_W_per_m_K2_s": {"300 K": 8.1, "600 K": 25, "900 K": 42}, "doping_at_that_power_factor_per_cm3": {"300 K": 3e+20, "600 K": 3e+20, "900 K": 4e+20}, "seebeck_coefficient_at_that_power_factor_microvolt_per_K": {"300 K": -58, "600 K": -98, "900 K": -127}, "with_a_coefficient_of_at_least_100_microvolt_per_K": {"highest_power_factor_over_relaxation_time_1e10_W_per_m_K2_s": {"300 K": 1.9, "600 K": 25}, "doping_at_that_power_factor_per_cm3": {"300 K": 1e+19, "600 K": 3e+20}, "seebeck_coefficient_at_that_power_factor_microvolt_per_K": {"300 K": -117, "600 K": -101}}, "gap_of_these_bands_eV": 2.81}, "ground_state": {"method": "r²SCAN+rVV10", "program": "dft", "energy_above_hull_meV_per_atom": 18, "magnetic_order": "none"}, "notes_on_the_results": {"notes": ["The bands have a gap of 2.81 eV, against a gap of 3.00 eV without spin–orbit coupling.", "Within 0.3 eV of their bottom, the conduction bands have minima at Γ (one valley), at the zone-boundary point k = (0, 1, 0) (one valley, 0.22 eV higher) and at the zone-boundary point k = (0.5, 0.5, −0.5) (2 valleys, 0.22 eV higher). Here k is in the reciprocal axes of the conventional cell. Valleys with a barrier of under 15 meV between them count as one.", "A null Seebeck coefficient at one doping is where the Fermi level would lie over 0.5 eV beyond the gap, which wasn't calculated.", "The highest power factor is sought among the dopings of 10¹⁷ to 10²¹ per cm³ that give the coefficient the carriers' own sign, and leave the Fermi level within 0.5 eV of the gap. At 300 and 600 K its coefficient is under 100 μV/K in size, so the carriers' own conduction of heat would leave a poor thermoelectric."], "on_the_method": {"known_error": "In our only tests with gaps over 1 eV in r²SCAN, on three oxides and TiCoSb, whose gaps reach 2.2 eV, it fell short of all 14 measured coefficients, typically by a third."}}, "run_times": {"this_property": ["r²SCAN single point, 2 runs (12 atoms): 9 s (3×3×3 k-mesh) and 24 s (5×5×5 k-mesh) on 4 vCPUs (AMD EPYC).", "r²SCAN single point with band energies (12 atoms, 3×3×3 k-mesh, bands at 72 k-points): 13 s on 16 vCPUs (AMD EPYC).", "r²SCAN single point with band energies (12 atoms, 3×3×3 k-mesh, bands at 13 k-points): 17 s on 4 vCPUs (AMD EPYC).", "r²SCAN+SOC single point with band energies, 3 runs (12 atoms, 3×3×3 k-mesh): from 40 s (bands at 39 k-points) to 2.3 min (bands at 140 k-points) on 16 vCPUs (AMD EPYC), summing to 3.7 min.", "BoltzTraP2, band interpolation and Boltzmann transport (12 atoms, 22 bands, 189 irreducible k-points): 11 s on 4 vCPUs (AMD EPYC).", "BoltzTraP2, band interpolation and search for valleys (12 atoms, 22 bands, 189 irreducible k-points): 4 s on 4 vCPUs (AMD EPYC).", "Together these used 67 vCPU-minutes."]}}